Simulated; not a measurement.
{"formula": "Y2SiO5", "space_group": "P2_1/c", "property": "band gap's change with temperature", "method": {"name": "the non-adiabatic theory of Allen, Heine and Cardona, with r²SCAN's electrons and harmonic phonons from displaced atoms in a supercell, and a learned potential's thermal expansion", "program": "VASP 6.6.1, with our DFT code for the Born charges, the electronic permittivity and the expansion's effect on the gap; UPET 0.3.1 for the learned potentials; phonopy 4.13.0 to test the phonons; and our own scripts for the force constants, the longest polar waves, Fröhlich's estimate and the expansion", "known_error": "In our tests on tetrahedral group IV, III–V and II–VI semiconductors, 12 slopes near 300 K were typically 12% off measurement, mostly too gentle, and 15 zero-point shifts 40% off (most against the values in Miglio et al., arXiv:2011.12765), mostly too large in size, but other crystals may err far more: in LiH the method missed nearly all of the gap's measured fall from 0 to 300 K."}, "notes": ["Each shift, and each change of the cell, is from the static crystal, whose atoms are at rest. A band edge's shift is positive upward in energy. The edges' wave vectors are the ground state's, and a real or warm crystal may order its valleys otherwise. Excitons, spin–orbit coupling and the phonons' anharmonicity are left out.", "The thermal expansion is by the quasi-harmonic approximation to first order, in the learned potential PET-OMAD, on a structure that the potential relaxed and DFT didn't. Its strains are put on the cell that is given, and DFT gives their effect on the gap.", "Such potentials' expansions are typically 10 to 20% off measurement, and sometimes far more, and they often err on which axis expands more.", "The phonons were calculated in one supercell, of 64 atoms and with one wave vector for its electrons, and interpolated to a mesh of 8×12×12, with a correction for longer polar waves.", "A broadening of the levels by 20 meV leaves the polar phonons' part of the slope unsure by about 20%, and usually too steep.", "Fröhlich's binding, αħω, is what the field of the polar phonons alone would give a carrier at its band edge, and is only for comparison. Its mass is the square of the mean of √m over directions and over the edge's bands, a polar phonon's energy from the edge.", "A band edge's k is in the reciprocal vectors of the cell that is given.", "The gap at 300 K is the ground state's gap plus the shift, so it has that gap's error.", "The remaining notes are on the crystal's structure and ground state.", "The gap in r²SCAN is typically 20 to 30% too narrow, by our tests."], "caution": "Some of these results are doubtful; see the notes after them.", "values": {"slope_at_300_K_meV_per_K": -1.0, "zero_point_shift_meV": -694, "shift_at_300_K_meV": -849, "change_from_0_to_300_K_meV": -155, "band_gap_at_300_K_in_r²SCAN_eV": 4.56, "by_vibrations_at_a_fixed_lattice": {"slope_at_300_K_meV_per_K": -0.91, "zero_point_shift_meV": -672, "shift_at_300_K_meV": -810}, "by_thermal_expansion": {"slope_at_300_K_meV_per_K": -0.09, "zero_point_shift_meV": -22, "shift_at_300_K_meV": -39}, "valence_edge_at_a_fixed_lattice": {"at": "a point near k = (0, 0.47, 0)", "slope_at_300_K_meV_per_K": 0.53, "zero_point_shift_meV": 399, "shift_at_300_K_meV": 482}, "conduction_edge_at_a_fixed_lattice": {"at": "Γ", "slope_at_300_K_meV_per_K": -0.38, "zero_point_shift_meV": -273, "shift_at_300_K_meV": -328}, "frohlich_coupling": {"hole": 6.6, "electron": 3.5}, "frohlich_binding_meV": {"hole": 437, "electron": 234}, "frohlich_mass_m_e": {"hole": 4.6, "electron": 1.3}, "mean_electronic_permittivity": 3.5, "mean_static_permittivity": 12.9, "mean_polar_phonon_meV": 66, "mean_phonon_meV": 51, "rms_displacement_along_one_axis_pm": {"O": {"0 K": 5.6, "300 K": 8.3}, "Si": {"0 K": 4.0, "300 K": 6.1}, "Y": {"0 K": 3.5, "300 K": 6.7}}, "volume_change_in_a_learned_potential_percent": {"0 K": 0.74, "300 K": 1.17}, "axes_change_at_300_K_in_a_learned_potential_percent": {"a": 0.52, "b": 0.31, "c": 0.41}}, "measured": ["Measured on Y2SiO5 (C2/c): electronic permittivity 3.11 (least principal value, infrared generalized ellipsometry).", "Measured on Y2SiO5 (C2/c): electronic permittivity 3.16 (greatest principal value, infrared generalized ellipsometry).", "Measured on Y2SiO5 (C2/c): optical gap 6.69 eV (8 K).", "Measured on Y2SiO5 (monoclinic, C2/c): static permittivity 10.39 (single crystal, along b, 296 K, multi-mode whispering gallery microwave resonator).", "Measured on Y2SiO5 (C2/c): static permittivity 11.47 (greatest principal value, infrared generalized ellipsometry).", "Measured on Y2SiO5 (C2/c): static permittivity 10.96 (middle principal value, infrared generalized ellipsometry)."], "structure": {"cell": {"a": 9.051, "b": 6.872, "c": 6.689, "beta": 106.13}, "sites": [["Y", "4e", 0.0268, 0.1253, 0.2325], ["Y", "4e", 0.3763, 0.1394, 0.0621], ["Si", "4e", 0.2995, 0.5884, 0.0277], ["O", "4e", 0.1153, 0.6352, 0.9922], ["O", "4e", 0.1139, 0.119, 0.94], ["O", "4e", 0.292, 0.0713, 0.3404], ["O", "4e", 0.3747, 0.0487, 0.728], ["O", "4e", 0.3961, 0.7188, 0.5216]], "relaxed_in": "r²SCAN", "starting_structure": "a calculated one from the Open Quantum Materials Database"}, "ground_state": {"method": "r²SCAN", "program": "our DFT code", "energy_above_hull_meV_per_atom": 12, "band_gap_eV": 5.41, "magnetic_order": "none"}, "notes_on_the_results": {"notes": ["A second learned potential, PET-OMat, gives its own expansion, likewise of a structure that it relaxed, which moves the gap by −22 meV at 0 K and −41 meV at 300 K, with a slope of −0.099 meV/K.", "Halving that mesh moves the shifts at 0 and 300 K by 8 and 7 meV, and the slope by 0.00 meV/K.", "A hole couples so strongly that it may well trap itself, which this theory leaves out.", "In VASP's runs for the vibrations, the gap between the wave vectors of the ground state's edges is 5.40 eV before any shift.", "The remaining notes are on the crystal's structure and ground state.", "The crystal lies 12 meV per atom above another structure of this formula, a measured one (COD 1542007) in space group C2/c."]}, "run_times": {"this_property": ["Our DFT code, r²SCAN single point (32 atoms, 24 k-points): 12 s on 4 vCPUs (AMD EPYC).", "Our DFT code, r²SCAN DFPT permittivity and Born charges with their ground state (32 atoms, 24 k-points, further k-points of its own for the field's response): 18 s on 16 vCPUs (AMD EPYC).", "The learned potential PET-OMAD, relaxation, and quasi-harmonic phonons in supercells (32-atom unit cell): 6.8 min on 16 vCPUs (AMD EPYC).", "Our DFT code, r²SCAN single point, 7 runs (32 atoms, 96 k-points): 8 to 14 s each on 16 vCPUs (AMD EPYC), summing to 79 s.", "Our DFT code, r²SCAN single point with band energies, 7 runs (32 atoms, 24 k-points, bands at 58 k-points): 13 to 19 s each on 16 vCPUs (AMD EPYC), summing to 1.8 min.", "The learned potential PET-MAD, relaxation, and quasi-harmonic phonons in supercells (32-atom unit cell): 8.8 min on 16 vCPUs (AMD EPYC).", "The learned potential PET-OMat, relaxation, and quasi-harmonic phonons in supercells (32-atom unit cell): 7.2 min on 16 vCPUs (AMD EPYC).", "Our DFT code, r²SCAN single point with band energies (32 atoms, 24 k-points, bands at 1 k-point): 17 s on 4 vCPUs (AMD EPYC)."]}}